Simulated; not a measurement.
{"material": "Fd-3m HfMo₂(111) on Pnma Fe₃C(010)", "family": "joints between two conductors", "design": {"substrate": "Fe3C", "film": "HfMo2", "fit": 1}, "method": "One abrupt interface between two stoichiometric slabs in vacuum, at 0 K, with the film strained to the substrate. Indices are on the axes of each space group's standard setting. Each crystal was relaxed beforehand in r²SCAN+rVV10 in VASP. The learned potential PET-MAD ranked its faces and endings, and with D3 chose the arrangement, and but for magnetic metals and some other magnets set the film's thinning and inner displacements and each slab's far face, which DFT holds as they are. r²SCAN+rVV10 in our DFT code (PAW, 480 eV, dipole correction) relaxed up to 6 Å on each side of the interface, and the same atoms of each slab alone, for up to three pairs of endings. The values are those of the pair with the highest work of separation less the cost of its two cuts, which is the potential's less what the bare slabs gain in DFT.", "check_against_measurements": {"summary": "The works were compared with published values for 30 pairs. The 6 pairs of solid elements, whose values rest on estimated surface energies, were 0.27 J/m² off (root mean square), but the 24 of a metal on a carbide, nitride or boride, mostly measured as liquid drops and then raised by 28% (the median by which the solid metals' calculated surface energies exceed their liquids' measured surface tensions), were 1.3 J/m² too high on average, and their differences hardly beat predicting none (1.15 against 1.26 J/m²). The work functions of 41 faces, nearly all of elements, were 0.31 eV off, and 0.11 eV too low on average. Works between other compounds, and the distance, are unchecked. About a fifth of the library was added after this comparison: most of its magnets, ordered alloys and semimetals, every crystal of over 24 atoms, and those with Pr, Nd or a noble gas.", "properties": {"work of separation": {"bar": "missed, with an error in a change of 1.18 J/m², against a bar of 0.45 and 1.44 for predicting no change", "least_change_taken_as_resolved": "1.45 J/m²"}, "contact potential": {"bar": "missed, with an error in a change of 0.41 eV, against a bar of 0.30 and 0.82 for predicting no change", "least_change_taken_as_resolved": "0.45 eV"}}}, "warnings": ["r²SCAN often makes a magnetic metal's moments too large, as it may Fe₃C's.", "Nothing tests how far the two crystals would react in time, or whether this interface could be grown. Other faces, endings or oxygen contents can give very different values."], "substrate": {"formula": "Fe3C", "space_group": "Pnma", "lattice_lengths_A": [5.168, 6.52, 4.538], "face": "(010)", "cells_in_the_ending": 1, "outer_planes_before_relaxing": "Fe₂, Fe₂ at 0.8 Å, Fe₂C₂ at 2.0 Å", "on_the_relaxed_bare_face": "each element's outermost atom lies at a depth of 0.0 Å for Fe and 2.1 Å for C", "bare_work_function_eV": 4.37}, "film": {"formula": "HfMo2", "space_group": "Fd-3m", "lattice_lengths_A": [7.535, 7.535, 7.535], "face": "(111)", "cells_in_the_ending": 1, "outer_planes_before_relaxing": "Mo₃, Hf at 1.6 Å, Mo at 2.2 Å, Hf at 2.7 Å", "on_the_relaxed_bare_face": "each element's outermost atom lies at a depth of 0.0 Å for Mo and 1.6 Å for Hf", "note": "The lattice lengths are the unstrained crystal's, and the bare levels the strained film's.", "bare_work_function_eV": 4.9}, "fit": "2 cells of HfMo₂(111) on 2 of Fe₃C(010), with [10-1] along [100], in 46.9 Å² and 100 atoms; the film is strained by −1.7% and −3.0% in the plane and +2.0% along its normal", "values": {"work_of_separation_J_per_m2": 5.14, "shortest_distance_across_A": 2.31, "contact_potential_eV": 0.53}, "standard_errors": {"work_of_separation_J_per_m2": 0.02, "contact_potential_eV": 0.52, "shortest_distance_across_A": 0.09}, "definitions": {"work_of_separation_J_per_m2": "The energy to part the interface into two relaxed slabs, with the film still strained.", "shortest_distance_across_A": "The shortest distance between an atom of the substrate and one of the film.", "contact_potential_eV": "The film's work function less the substrate's, on the bare faces that join.", "standard_errors": "Rough allowances for tied endings, a field in a slab, charge in r²SCAN's bands or a semimetal's gap on the k-mesh. They aren't statistical, and leave out the method's own error."}, "search": ["the learned potential PET-MAD, with D3's dispersion, relaxed 72 placings of 9 pairs of endings, and has a work of separation of 6.37 J/m² for this one", "Fe₃C ends, before relaxing and in one cell of its face, in Fe₂, Fe₂ at 0.8 Å, Fe₂C₂ at 2.0 Å", "HfMo₂ ends, before relaxing and in one cell of its face, in Mo₃, Hf at 1.6 Å, Mo at 2.2 Å, Hf at 2.7 Å", "the potential has no spin, and was given Cr in place of Fe", "in the search, magnetic Fe₃C kept its bulk's structure throughout"], "other_endings": ["in the same DFT with HfMo₂ ending in Hf, Mo at 0.5 Å, Hf at 1.1 Å, Mo₃ at 2.7 Å, which ranks 0.08 J/m² behind: contact potential −0.52 eV and work of separation 5.10 J/m², with a bare work function of 3.85 eV for HfMo₂ and Mo–Fe nearest across (its joined cell's furthest atom, of Fe, moved 0.80 Å)", "in the same DFT with Fe₃C ending in Fe₂, Fe₂C₂ at 1.2 Å, Fe₂ at 2.5 Å, which ranks 0.32 J/m² behind: contact potential +0.68 eV and work of separation 4.90 J/m², with a bare work function of 4.22 eV for Fe₃C and Mo–Fe nearest across (its joined cell's furthest atom, of Fe, moved 0.51 Å)", "another pair of endings ties with the first, in this ranking or in the potential's alone, so its values could have come first"], "bonding": "shortest distance across 2.31 Å (Mo–Fe, the film's atom first); contacts within 1.17 times their covalent radii and 0.7 Å of both atoms' shortest: Mo–Fe 51.2 per nm² at 2.31–3.09 Å, Hf–Fe 4.3 per nm² at 2.97 Å", "magnetism": ["bulk Fe₃C is ferromagnetic, with 2.4 to 2.5 µB on Fe and 7.0 µB for each formula unit, which came lowest from 7 collinear starts in VASP's r²SCAN before it was relaxed, by 139 meV for each magnetic atom; longer and non-collinear orders weren't tried, and the real crystal's may differ", "in our DFT code's spheres, which differ from VASP's, its magnetic atoms nearest the interface have 2.4 to 3.0 µB on Fe, against 3.0 µB on Fe at the bare face; inside the slab they have 2.3 to 2.4 µB on Fe", "with spins started as in the bulk, the joined cell has 112.1 µB, and its parts 115.7"], "moments_of_the_structures_atoms_bohr_magnetons": [2.67, 2.67, -0.21, -0.22, 2.36, 2.36, 2.25, 2.25, 2.45, 2.45, -0.18, -0.18, 2.31, 2.31, 2.32, 2.3, 2.45, 2.45, -0.17, -0.17, 2.32, 2.21, 2.31, 2.31, 2.58, 2.39, -0.16, -0.16, 2.59, 2.6, 2.44, 3.0, 2.68, 2.68, -0.22, -0.21, 2.36, 2.36, 2.25, 2.25, 2.45, 2.45, -0.17, -0.17, 2.32, 2.32, 2.3, 2.32, 2.45, 2.45, -0.17, -0.17, 2.2, 2.3, 2.1, 2.11, 2.39, 2.61, -0.19, -0.19, 2.47, 2.5, 3.03, 2.39, -0.13, -0.3, 0.06, -0.01, -0.0, -0.02, 0.01, 0.03, 0.0, -0.01, -0.01, 0.01, 0.0, -0.06, -0.02, -0.07, -0.06, -0.13, -0.13, -0.29, 0.06, -0.01, -0.0, -0.01, 0.01, 0.03, 0.0, -0.0, -0.01, -0.0, 0.01, -0.1, -0.02, 0.01, 0.02, -0.14], "structure": {"cell_A": [[0.0, 5.168, 0.0], [-9.077, 0.0, 0.0], [0.0, 0.0, 38.4]], "symbols": "Fe Fe C C Fe Fe Fe Fe Fe Fe C C Fe Fe Fe Fe Fe Fe C C Fe Fe Fe Fe Fe Fe C C Fe Fe Fe Fe Fe Fe C C Fe Fe Fe Fe Fe Fe C C Fe Fe Fe Fe Fe Fe C C Fe Fe Fe Fe Fe Fe C C Fe Fe Fe Fe Hf Mo Hf Mo Mo Mo Hf Mo Hf Mo Mo Mo Hf Mo Hf Mo Mo Mo Hf Mo Hf Mo Mo Mo Hf Mo Hf Mo Mo Mo Hf Mo Hf Mo Mo Mo", "substrate_atoms": 64, "positions_from_the_learned_potential_A": [[-0.74, 4.97, 6.72], [-1.53, 2.39, 6.72], [-4.26, 3.23, 6.72], [-2.55, 0.65, 6.72], [-3.8, 1.68, 7.95], [-3.01, 4.26, 7.95], [-0.74, 3.49, 8.75], [-1.53, 0.91, 8.75], [-3.8, 0.2, 9.98], [-3.01, 2.78, 9.98], [-0.28, 1.94, 9.98], [-1.99, 4.52, 9.98], [-1.53, 0.91, 11.21], [-0.74, 3.49, 11.21], [-3.01, 4.26, 12.01], [-3.8, 1.68, 12.01], [-0.74, 4.97, 13.24], [-1.53, 2.39, 13.24], [-4.26, 3.23, 13.24], [-2.55, 0.65, 13.24], [-3.8, 1.68, 14.47], [-3.01, 4.26, 14.47], [-0.74, 3.49, 15.27], [-1.53, 0.91, 15.27], [-3.8, 0.2, 16.5], [-3.01, 2.78, 16.5], [-0.28, 1.94, 16.5], [-1.99, 4.52, 16.5], [-1.53, 0.91, 17.73], [-0.74, 3.49, 17.73], [-3.01, 4.26, 18.53], [-3.8, 1.68, 18.53], [-5.28, 4.97, 6.72], [-6.07, 2.39, 6.72], [-8.79, 3.23, 6.72], [-7.09, 0.65, 6.72], [-8.34, 1.68, 7.95], [-7.54, 4.26, 7.95], [-5.28, 3.49, 8.75], [-6.07, 0.91, 8.75], [-8.34, 0.2, 9.98], [-7.55, 2.78, 9.98], [-4.82, 1.94, 9.98], [-6.52, 4.52, 9.98], [-6.07, 0.91, 11.21], [-5.28, 3.49, 11.21], [-7.54, 4.26, 12.01], [-8.34, 1.68, 12.01], [-5.28, 4.97, 13.24], [-6.07, 2.39, 13.24], [-8.79, 3.23, 13.24], [-7.09, 0.65, 13.24], [-8.34, 1.68, 14.47], [-7.54, 4.26, 14.47], [-5.28, 3.49, 15.27], [-6.07, 0.91, 15.27], [-8.34, 0.2, 16.5], [-7.55, 2.78, 16.5], [-4.82, 1.94, 16.5], [-6.52, 4.52, 16.5], [-6.07, 0.91, 17.73], [-5.28, 3.49, 17.73], [-7.54, 4.26, 18.53], [-8.34, 1.68, 18.53], [-7.92, 3.6, 31.68], [-0.34, 1.01, 31.25], [-6.39, 1.01, 30.7], [-8.66, 4.88, 29.05], [-8.66, 2.3, 29.05], [-6.39, 3.59, 29.05], [-6.39, 1.01, 27.39], [-7.9, 3.59, 26.85], [-0.34, 1.01, 26.31], [-7.14, 2.3, 24.66], [-7.14, 4.88, 24.65], [-0.32, 3.6, 24.63], [-0.35, 1.03, 23.03], [-6.33, 0.99, 22.48], [-7.87, 3.56, 21.88], [-5.44, 4.89, 20.16], [-5.8, 2.35, 20.16], [-7.85, 0.87, 20.47], [-3.38, 1.01, 31.68], [-4.88, 3.59, 31.25], [-1.85, 3.59, 30.7], [-4.12, 2.3, 29.05], [-4.12, 4.88, 29.05], [-1.85, 1.01, 29.05], [-1.85, 3.59, 27.39], [-3.37, 1.0, 26.85], [-4.88, 3.59, 26.31], [-2.6, 4.88, 24.65], [-2.6, 2.29, 24.65], [-4.87, 1.0, 24.64], [-4.89, 3.58, 23.03], [-1.78, 3.62, 22.48], [-3.33, 0.97, 21.9], [-1.17, 2.37, 20.09], [-1.04, 4.98, 20.09], [-3.46, 3.43, 20.51]], "relaxed_positions_A": [[-0.74, 4.97, 6.72], [-1.53, 2.39, 6.72], [-4.26, 3.23, 6.72], [-2.55, 0.65, 6.72], [-3.8, 1.68, 7.95], [-3.01, 4.26, 7.95], [-0.74, 3.49, 8.75], [-1.53, 0.91, 8.75], [-3.8, 0.2, 9.98], [-3.01, 2.78, 9.98], [-0.28, 1.94, 9.98], [-1.99, 4.52, 9.98], [-1.53, 0.91, 11.21], [-0.74, 3.49, 11.21], [-3.01, 4.26, 12.01], [-3.8, 1.68, 12.01], [-0.74, 4.97, 13.24], [-1.53, 2.39, 13.24], [-4.26, 3.23, 13.24], [-2.55, 0.65, 13.24], [-3.82, 1.67, 14.45], [-3.04, 4.29, 14.48], [-0.73, 3.45, 15.26], [-1.54, 0.87, 15.26], [-3.95, 0.23, 16.57], [-3.11, 2.71, 16.48], [-0.17, 1.89, 16.39], [-2.1, 4.47, 16.39], [-1.68, 1.0, 17.64], [-0.59, 3.61, 17.64], [-2.79, 4.05, 18.32], [-3.55, 1.39, 19.09], [-5.28, 4.97, 6.72], [-6.07, 2.39, 6.72], [-8.79, 3.23, 6.72], [-7.09, 0.65, 6.72], [-8.34, 1.68, 7.95], [-7.54, 4.26, 7.95], [-5.28, 3.49, 8.75], [-6.07, 0.91, 8.75], [-8.34, 0.2, 9.98], [-7.55, 2.78, 9.98], [-4.82, 1.94, 9.98], [-6.52, 4.52, 9.98], [-6.07, 0.91, 11.21], [-5.28, 3.49, 11.21], [-7.54, 4.26, 12.01], [-8.34, 1.68, 12.01], [-5.28, 4.97, 13.24], [-6.07, 2.39, 13.24], [-8.79, 3.23, 13.24], [-7.09, 0.65, 13.24], [-8.31, 1.7, 14.47], [-7.52, 4.25, 14.44], [-5.27, 3.52, 15.32], [-6.07, 0.93, 15.32], [-8.23, 0.12, 16.46], [-7.39, 2.81, 16.55], [-4.97, 2.02, 16.54], [-6.36, 4.61, 16.56], [-6.12, 0.97, 17.94], [-5.23, 3.53, 17.93], [-7.72, 3.95, 19.06], [-8.55, 1.46, 18.3], [-7.92, 3.84, 31.87], [-0.35, 1.25, 31.44], [-6.39, 1.26, 30.89], [-8.67, 5.13, 29.24], [-8.67, 2.54, 29.24], [-6.4, 3.84, 29.24], [-6.4, 1.25, 27.58], [-7.91, 3.83, 27.04], [-0.34, 1.25, 26.5], [-7.15, 2.55, 24.84], [-7.15, 5.12, 24.84], [-0.34, 3.84, 24.8], [-0.34, 1.26, 23.12], [-6.39, 1.25, 22.65], [-7.9, 3.83, 22.02], [-5.6, 5.09, 20.38], [-5.64, 2.53, 20.38], [-7.83, 1.25, 20.48], [-3.38, 1.26, 31.87], [-4.89, 3.84, 31.44], [-1.85, 3.84, 30.89], [-4.13, 2.54, 29.24], [-4.13, 5.13, 29.24], [-1.86, 1.25, 29.24], [-1.86, 3.84, 27.58], [-3.37, 1.25, 27.04], [-4.88, 3.84, 26.5], [-2.6, 5.13, 24.82], [-2.6, 2.54, 24.82], [-4.87, 1.25, 24.83], [-4.87, 3.83, 23.17], [-1.81, 3.84, 22.58], [-3.34, 1.24, 22.05], [-1.11, 2.54, 20.22], [-1.04, 5.15, 20.21], [-3.45, 3.83, 20.54]], "largest_force_eV_per_A": 0.079}, "run_times": ["structure search with the learned potential PET-MAD and D3 (100 atoms): 221 s on 16 vCPUs (AMD EPYC).", "r²SCAN+rVV10 relaxation of a slab in our DFT code, 8 runs (36 to 100 atoms): 81 to 2,928 s each on 16 vCPUs (AMD EPYC, Intel Xeon).", "r²SCAN+rVV10 single point of a slab in our DFT code, 3 runs (100 atoms): 456 to 782 s each on 60 vCPUs (Intel Xeon).", "r²SCAN+rVV10 single point of a slab in our DFT code, 4 runs (36 to 64 atoms): 38 to 151 s each on 16 vCPUs (AMD EPYC)."]}